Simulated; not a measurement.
{"formula": "Cs2Pu2F7", "space_group": "Cmmm", "property": "plasma frequency and Fermi velocity", "method": {"name": "r²SCAN+U (U = 1 eV on Pu)", "program": "The DFT code and BoltzTraP2 26.3.1", "known_error": "In our tests on 28 metals, its plasma frequencies missed the measured ones by 13% in the median and were mostly too high, most of all in the magnets Fe and FeSn, at 1.7 and 2.6 times the measured."}, "notes": ["BoltzTraP2 interpolated the bands from 2730 irreducible k-points. The sums over the Fermi surface are at 300 K, without spin–orbit coupling. The plasma frequency is Drude's, unscreened. All electrons are taken to have one mean free path λ, which isn't calculated. Correlations that make electrons heavier are left out.", "In reality an actinide's 5f bands are much changed by spin–orbit coupling and by correlation, which are left out, so these figures are only a rough guide wherever those bands reach the Fermi level.", "These figures depend on the U, and this method can leave a real Mott insulator metallic.", "These are the figures of the magnetic order that is given, and can change much with that order.", "The remaining notes are on the crystal's structure and ground state.", "The ground state's moments on plutonium are the spins alone, without the orbital moments that spin–orbit coupling brings. The real moments on plutonium, and their order, may be quite different, and in many such metals they vanish.", "r²SCAN+U can choose the wrong magnetic order, or give one to a crystal that really has none."], "caution": "The crystal's structure or ground state is in some doubt; see the notes after the results.", "values": {"plasma_frequency_eV": 0.6, "rms_fermi_velocity_1e5_m_per_s": 0.72, "resistivity_times_mean_free_path_1e-16_ohm_m2": 161, "lowest_plasma_frequency_eV": 0.53, "highest_plasma_frequency_eV": 0.67, "resistivity_times_mean_free_path_along_best_axis_1e-16_ohm_m2": 124, "resistivity_times_mean_free_path_along_worst_axis_1e-16_ohm_m2": 281, "spin_polarisation_of_current_percent": 68}, "structure": {"cell": {"a": 7.95, "b": 8.816, "c": 6.76}, "sites": [["Cs", "4g", 0.2609, 0, 0], ["Pu", "4j", 0, 0.2252, 0.5], ["F", "2c", 0.5, 0, 0.5], ["F", "4k", 0, 0, 0.2928], ["F", "8m", 0.25, 0.25, 0.294]], "relaxed_in": "r²SCAN+U (U = 1 eV on Pu)", "starting_structure": "a calculated one from the Alexandria database"}, "ground_state": {"method": "r²SCAN+U", "program": "dft", "energy_above_hull_meV_per_atom": 62, "magnetic_order": "ferromagnetic", "kind_of_order_is_decided_in_this_method": false}, "notes_on_the_results": {"notes": ["The plasma frequency is 0.67 eV along b, 0.59 along c and 0.53 along a, with a root mean square of 0.60.", "The resistivity times λ is 124 × 10⁻¹⁶ Ω m² along b, 143 along a and 281 along c, with a harmonic mean of 161.", "The mean plasma frequency is 0.55 eV for the majority spin and 0.24 eV for the minority spin, which add in squares. In these sums the two spins have 0.56 and 0.01 states per eV and atom, with root-mean-square velocities of 0.66 and 2.45 × 10⁵ m/s. With one relaxation time, the current's spin polarisation is 68%, in favour of the majority spin.", "The remaining notes are on the crystal's structure and ground state.", "The lowest calculated mixture of competing phases rests on the fitted energy of Pu, with which that metal's compounds can be off by 1 eV for each of its atoms. Alloys and other metal-rich compounds of Pu are left out in r²SCAN+U, and one of them might lower the mixture.", "The magnetic order is undecided, since the lowest states are too close to rank with confidence.", "The crystal comes out as a metal with its U, which suits insulators: a U favours moments, and an order of charges or orbitals that would open a gap can be missed."]}, "run_times": {"this_property": ["r²SCAN+U single point with band energies, 11 runs (11 atoms, 392 k-points, spin-polarised): from 33 s (bands at 63 k-points) to 4.1 min (bands at 1,003 k-points) on 16 vCPUs, summing to 19 min.", "BoltzTraP2, band interpolation and Boltzmann transport, 5 runs (11 atoms, 6 bands): from 3 s (63 irreducible k-points) to 57 s (2,730 irreducible k-points) on 4 vCPUs (AMD EPYC), summing to 73 s.", "Together these used 5.1 vCPU-hours."]}}